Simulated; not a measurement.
{"formula": "Ba3SnP3", "space_group": "P2_1/c", "property": "Seebeck coefficient against doping and temperature", "of": {"carriers": "electrons"}, "method": {"name": "Boltzmann equation at a constant relaxation time, on r²SCAN's bands with spin–orbit coupling and without rVV10", "program": "The DFT code and BoltzTraP2 26.3.1", "known_error": "In our only tests with gaps over 1 eV in r²SCAN, on three oxides and TiCoSb, whose gaps reach 2.2 eV, it fell short of all 14 measured coefficients, typically by a third. Our checks add no k-points between the lines that a note describes, so a value can occasionally be off by several times what they show, above all where many bands cross near an edge, as in a supercell."}, "notes": ["Each mass is that of one parabolic band with as many electrons and the same conductivity or Seebeck coefficient. Those are of the electrons alone, and count the undoped crystal's own among them.", "The values without an axis are for grains of all orientations side by side. In so low a symmetry the axes are the conductivity's principal ones, which are found anew at each doping and temperature.", "While one sign of carrier conducts, the coefficient depends on how the relaxation time changes with energy, and not on its length. The second set of values has scattering in proportion to the density of states, which in doped crystals missed measurements by more, nearly always falling short, and sometimes had the wrong sign.", "The highest power factor is sought among the dopings of 10¹⁷ to 10²¹ per cm³ that give the coefficient the carriers' own sign, and leave the Fermi level within 0.5 eV of the gap.", "Doping only moves the Fermi level in the static crystal's bands, which is crude at 10²¹ per cm³. Phonon drag and polarons are left out, and whether the crystal can be so doped or so heated isn't calculated."], "caution": "Some of these results are doubtful; see the notes after them.", "structure": {"cell": {"a": 8.819, "b": 12.697, "c": 8.625, "beta": 114.23}, "sites": [["Ba", "4e", 0.0001, 0.1648, 0.0088], ["Ba", "4e", 0.2321, 0.5696, 0.2016], ["Ba", "4e", 0.4396, 0.2053, 0.821], ["Sn", "4e", 0.3354, 0.5062, 0.8616], ["P", "4e", 0.1664, 0.1322, 0.433], ["P", "4e", 0.2574, 0.6972, 0.8749], ["P", "4e", 0.3407, 0.0314, 0.0806]], "relaxed_in": "r²SCAN+rVV10", "starting_structure": "a calculated one from the Materials Project"}, "values": {"net_doping_per_cm3": [1e+18, 1e+19, 1e+20, 1e+21], "seebeck_coefficient_microvolt_per_K": {"300 K": [-530, -334, -156, -48], "600 K": [-638, -440, -249, -90], "900 K": [-446, -496, -304, -127]}, "seebeck_coefficient_with_scattering_by_density_of_states_microvolt_per_K": {"300 K": [-469, -273, -96, 15], "600 K": [-562, -364, -172, -16], "900 K": [-292, -420, -229, -55]}, "seebeck_coefficient_by_axis_microvolt_per_K": {"best conducting": {"300 K": [-529, -333, -151, -27], "600 K": [-623, -425, -232, -70], "900 K": [-384, -476, -285, -109]}, "second": {"300 K": [-515, null, -174, -64], "600 K": [-660, -462, -270, -105], "900 K": [-414, -514, -323, -140]}, "third": {"300 K": [-547, null, -150, -68], "600 K": [-648, -450, -263, -108], "900 K": [-639, -515, -321, -139]}}, "conductivity_over_relaxation_time_1e18_per_ohm_m_s": {"300 K": [0.03, 0.3, 2.7, 15], "600 K": [0.021, 0.21, 1.9, 12], "900 K": [0.019, 0.14, 1.4, 10]}, "conductivity_over_relaxation_time_by_axis_1e18_per_ohm_m_s": {"best conducting": {"300 K": [0.051, 0.5, 4.5, 21], "600 K": [0.032, 0.32, 3.0, 16], "900 K": [0.028, 0.21, 2.0, 13]}, "second": {"300 K": [0.021, 0.2, 1.9, 14], "600 K": [0.016, 0.16, 1.6, 12], "900 K": [0.017, 0.12, 1.2, 9.7]}, "third": {"300 K": [0.02, 0.2, 1.7, 10], "600 K": [0.014, 0.14, 1.3, 9.1], "900 K": [0.012, 0.1, 0.98, 7.7]}}, "undoped_seebeck_coefficient_microvolt_per_K": {"600 K": 289, "900 K": 230}, "undoped_seebeck_coefficient_with_scattering_by_density_of_states_microvolt_per_K": {"600 K": 446, "900 K": 344}, "undoped_seebeck_coefficient_by_axis_microvolt_per_K": {"best conducting": {"600 K": 368, "900 K": 303}, "second": {"600 K": 401, "900 K": 301}, "third": {"600 K": -366, "900 K": -328}}, "undoped_conductivity_over_relaxation_time_1e18_per_ohm_m_s": {"600 K": 0.0003, "900 K": 0.015}, "undoped_conductivity_over_relaxation_time_by_axis_1e18_per_ohm_m_s": {"best conducting": {"600 K": 0.00052, "900 K": 0.025}, "second": {"600 K": 0.00027, "900 K": 0.014}, "third": {"600 K": 0.00011, "900 K": 0.0051}}, "undoped_carriers_of_each_sign_per_cm3": {"600 K": 5200000000000000.0, "900 K": 3.4e+17}, "fermi_level_above_the_conduction_band_bottom_eV": {"300 K": [-0.1, -0.03, 0.04, 0.17], "600 K": [-0.26, -0.14, -0.02, 0.15], "900 K": [-0.45, -0.28, -0.1, 0.11]}, "conductivity_mass_in_electron_masses": {"300 K": [0.92, 0.94, 1.0, 1.8], "600 K": [1.4, 1.4, 1.5, 2.3], "900 K": [2.0, 2.0, 2.0, 2.8]}, "seebeck_mass_in_electron_masses": {"300 K": [1.3, 1.3, 1.4, 1.6], "600 K": [1.5, 1.5, 1.6, 1.6], "900 K": [1.6, 1.6, 1.6, 1.6]}, "highest_power_factor_over_relaxation_time_1e10_W_per_m_K2_s": {"300 K": 6.8, "600 K": 14, "900 K": 18}, "doping_at_that_power_factor_per_cm3": {"300 K": 2e+20, "600 K": 3e+20, "900 K": 5e+20}, "seebeck_coefficient_at_that_power_factor_microvolt_per_K": {"300 K": -129, "600 K": -167, "900 K": -179}, "gap_of_these_bands_eV": 1.04}, "ground_state": {"method": "r²SCAN+rVV10", "program": "dft", "energy_above_hull_meV_per_atom": 0, "magnetic_order": "none"}, "notes_on_the_results": {"notes": ["The undoped crystal's own electrons and holes change the coefficient by 10 μV/K or more up to 10¹⁸ per cm³ at 900 K, and the second set's often at heavier doping and lower temperature too. Those values hang on the gap, and on giving electrons and holes the same relaxation time. r²SCAN usually makes a gap too narrow. HSE06 gives these bands a gap of 1.37 eV.", "The bands have a gap of 1.04 eV, against a gap of 1.05 eV without spin–orbit coupling.", "The sums count the calculated bands' states within 1.2 eV of the band edges, with BoltzTraP2's limit on the Fermi function's argument (fd._FD_XMAX) set to 60. For the second set, our script finds the mean squared velocity at each energy in bins of 0.005 meV, on up to eight randomly shifted k-meshes.", "BoltzTraP2 interpolated the bands from 954 k-points that symmetry leaves distinct, and misses further points near the edges by about 1 meV. The crystal's lattice planes lie up to 12.7 Å apart, so each k-point near a band edge was put on a line of 16 across the zone, at right angles to those planes. As a check, the sums were repeated with lines of half as many, and with a Fourier series that is smoother from one line to the next, each time with other random shifts. That changes the given tables of Seebeck coefficients and conductivities by 3% or less, with a coefficient's size taken as at least 86 μV/K and at most 500. Any that it changes by over 5%, or doesn't give, is null, as is an axis's coefficient wherever its conductivity is. So is any mass or power factor that rests on one, or itself changes by over 10%, or whose best doping isn't settled.", "The undoped values hang on the gap, and the coefficient above all on the assumption that electrons and holes have the same relaxation time. At 600 K they hold only for a perfect crystal, since a real one's defects can outnumber so few carriers. At 300 K so few carriers cross the gap that they aren't given.", "The remaining notes are on the crystal's structure and ground state.", "At its size, the gap in r²SCAN+rVV10 is typically 20 to 40% too narrow, by our tests, and can be under half the real one."]}, "run_times": {"this_property": ["r²SCAN single point (28 atoms, 12 k-points): 24 s on 4 vCPUs (AMD EPYC).", "r²SCAN single point (28 atoms, 48 k-points): 22 s on 16 vCPUs (AMD EPYC).", "r²SCAN single point with band energies, 3 runs (28 atoms, 12 k-points): from 11 s (bands at 10 k-points) to 31 s (bands at 49 k-points) on 16 vCPUs (AMD EPYC), summing to 57 s.", "r²SCAN+SOC single point with band energies, 3 runs (28 atoms, 12 k-points): from 51 s (bands at 20 k-points) to 3.8 min (bands at 120 k-points) on 16 vCPUs (AMD EPYC), summing to 7.8 min.", "r²SCAN+SOC single point with band energies, 5 runs (28 atoms, 12 k-points, bands at 143 k-points): 5.2 to 13 min each on 16 vCPUs (Intel Xeon), summing to 45 min.", "BoltzTraP2, band interpolation and Boltzmann transport, 3 runs (28 atoms, 24 bands): from 14 s (496 irreducible k-points) to 22 s (954 irreducible k-points) on 4 vCPUs, summing to 52 s.", "Together these used 15 vCPU-hours."]}}